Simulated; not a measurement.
{"formula": "PtAu(SO4)2", "space_group": "C2/m", "property": "refractive index and optical absorption", "method": {"name": "r²SCAN by independent particles, moved to HSE06's gap, without excitons, local fields, phonons or spin–orbit coupling", "program": "dft", "known_error": "We have no test on magnets, and in our tests on 54 other crystals with direct gaps over 1.2 eV, it missed the refractive index measured below the gap by 3% on average."}, "notes": ["Spin–orbit coupling, which is left out, may change the gap and this spectrum.", "The onsets share the error of HSE06's gap. In our one test on a magnet of a 4d or 5d metal HSE06's gap was about 2 eV wider than the measured one, and in 44 magnetic insulators of 3d metals it missed by 0.7 eV on average.", "The remaining notes are on the crystal's structure and ground state.", "With spin–orbit coupling a gap in r²SCAN is usually too narrow, so it needn't be nearer the real one than the gap without.", "The magnetic orders were compared without spin–orbit coupling, which is strong on Pt, and can change which is lowest.", "r²SCAN can choose the wrong magnetic order, or give one to a crystal that really has none."], "caution": "Some of these results are doubtful; see the notes after them.", "values": {"refractive_index_at_long_wavelengths": 2.01, "electronic_permittivity": 4.03, "refractive_index_at_589_nm": 1.27, "refractive_index_at_589_nm_by_polarisation": {"at 33° from a": 0.55, "along b": 1.59, "at 49° from c": 1.68}, "birefringence_at_long_wavelengths": 0.097, "birefringence_at_589_nm": 1.138, "abbe_number": null, "onset_of_direct_absorption_at_1_per_μm_eV": 1.91, "onset_above_band_gap_eV": 0.19, "onset_of_direct_absorption_at_10_per_μm_eV": 1.94, "direct_absorption_at_589_nm_per_μm": 16, "efficiency_of_an_ideal_solar_cell_0.5_μm_thick_by_direct_absorption_percent": 21.6}, "structure": {"cell": {"a": 8.718, "b": 5.131, "c": 8.217, "beta": 105.29}, "sites": [["Pt", "2a", 0, 0, 0], ["Au", "2c", 0, 0, 0.5], ["S", "4i", 0.3305, 0, 0.7973], ["O", "4i", 0.2368, 0, 0.6201], ["O", "4i", 0.2453, 0, 0.9262], ["O", "8j", 0.0625, 0.2645, 0.1878]], "relaxed_in": "r²SCAN", "starting_structure": "a calculated one from the Alexandria database"}, "ground_state": {"method": "r²SCAN", "program": "dft", "energy_above_hull_meV_per_atom": 83, "magnetic_order": "antiferromagnetic"}, "notes_on_the_results": {"notes": ["Every transition is moved up by 0.98 eV, which makes the least direct gap 1.91 eV, as in HSE06. The band gap in HSE06 is 1.72 eV, and without phonons nothing is absorbed between the two.", "The transition across r²SCAN's least direct gap is weak: its Kane energy 2|p|²/m is 0.04 eV, as a mean over polarisations. No transition at that point up to 3.0 eV higher has a mean Kane energy of 1 eV. But absorption is strong just above that gap, so the transition across the least direct gap doesn't describe the edge.", "The polarisations' onsets lie close together: their spread, from where one reaches 1 per μm to where all do, is 0.01 eV.", "Up to 9 eV, the mean ε₂, smoothed by 0.1 eV, has 7 peaks, of which the lowest in energy and the most prominent are 4.1 at 2.0 eV, 2.2 at 2.8 eV, 2.3 at 7.3 eV and 2.2 at 8.2 eV.", "Light of 589 nm lies above the direct gap, so the index there is the real part of a complex one, which we haven't tested and which can change fast with the wavelength. The mean index doesn't rise from 656 nm to 486, where it is 2.83 and 2.06, so it has no Abbe number.", "The mean indices, the absorption, its onsets and the efficiency are from n and k averaged over the three principal polarisations, whose permittivities are the eigenvalues of the complex tensor. The electronic permittivity is the mean of those eigenvalues in the static limit, and so needn't be the mean index squared. At 589 nm the three polarisations have indices of 0.55, 1.59 and 1.68, and coefficients 4πk/λ of 39, 5.2 and 4.2 per μm. Where the polarisations differ much, a real film or powder can be far from their mean, depending on its grains' size and orientation. For the first polarisation, ε₁ is negative, and a flat face would reflect 62% of the light, so the coefficient says how fast light dies away inside the crystal, and not how much of a beam is absorbed. Strong transitions at lower photon energies push at least one polarisation's ε₁ near or below zero there. Local fields and those transitions' lifetimes would move and weaken that resonance, so the values at this wavelength are only rough.", "Sunlight (AM1.5G) offers 21.8 mA/cm² above the band gap of 1.72 eV, of which a film 500 nm thick on a mirror, with no reflection at its front, absorbs 16.5 by direct transitions. With only the radiative loss of a perfect absorber with that gap, a film's efficiency would be 21.6%. That is as uncertain as the absorption near the edge.", "The shift exceeds the gap that it corrects, so the strength of the absorption near the edge is uncertain. Where that absorption is strong, the index is uncertain too, even at long wavelengths. In a magnet one shift for all transitions is crude, and those within an ion's own shell, which colour many such crystals, are missing. If p, d or f levels of Pt and Au form a band edge, spin–orbit coupling mixes them, which can brighten a weak or forbidden transition, though not one that parity forbids.", "The remaining notes are on the crystal's structure and ground state.", "Without a U, the gap in r²SCAN of a compound with moments on an open d shell can be several times too narrow."]}, "run_times": {"this_property": ["HSE06 single point with band energies (24 atoms, 30 k-points, bands at 8 k-points, spin-polarised): 68 s on 16 vCPUs (AMD EPYC).", "r²SCAN single point with independent-particle optics (24 atoms, 120 k-points, 60-point k-mesh for the optics, 182 bands, k·p interpolation between the k-points, spin-polarised): 66 s on 16 vCPUs (AMD EPYC).", "r²SCAN single point with independent-particle optics (24 atoms, 120 k-points, 1 k-point for the optics, 42 empty bands, spin-polarised): 23 s on 16 vCPUs (AMD EPYC).", "Together these used 42 vCPU-minutes."]}}